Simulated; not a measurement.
{"formula": "La2Ir4Ge3Sb", "space_group": "P-4m2", "property": "plasma frequency and Fermi velocity", "method": {"name": "r²SCAN", "program": "The DFT code and BoltzTraP2 26.3.1", "known_error": "In our tests on 28 metals, its plasma frequencies missed the measured ones by 13% in the median and were mostly too high, most of all in the magnets Fe and FeSn, at 1.7 and 2.6 times the measured."}, "notes": ["BoltzTraP2 interpolated the bands from 270 irreducible k-points. The sums over the Fermi surface are at 300 K, without spin–orbit coupling. The plasma frequency is Drude's, unscreened. All electrons are taken to have one mean free path λ, which isn't calculated. Correlations that make electrons heavier are left out."], "structure": {"cell": {"a": 4.346, "c": 10.292}, "sites": [["La", "2g", 0, 0.5, 0.2482], ["Ir", "1a", 0, 0, 0], ["Ir", "1b", 0.5, 0.5, 0], ["Ir", "2g", 0, 0.5, 0.6341], ["Ge", "1c", 0.5, 0.5, 0.5], ["Ge", "2g", 0, 0.5, 0.8736], ["Sb", "1d", 0, 0, 0.5]], "relaxed_in": "r²SCAN", "starting_structure": "a calculated one from the Alexandria database"}, "values": {"plasma_frequency_eV": 3.55, "rms_fermi_velocity_1e5_m_per_s": 5.17, "resistivity_times_mean_free_path_1e-16_ohm_m2": 20.5, "lowest_plasma_frequency_eV": 1.41, "highest_plasma_frequency_eV": 4.23, "resistivity_times_mean_free_path_along_best_axis_1e-16_ohm_m2": 14.5, "resistivity_times_mean_free_path_along_worst_axis_1e-16_ohm_m2": 120}, "ground_state": {"method": "r²SCAN", "program": "dft", "energy_above_hull_meV_per_atom": 20, "magnetic_order": "none"}, "notes_on_the_results": {"notes": ["The plasma frequency is 4.23 eV in the ab plane and 1.41 along c, with a root mean square of 3.55. On their own k-mesh, these sums have 0.35 states per eV and atom at the Fermi level.", "The resistivity times λ is 14.5 × 10⁻¹⁶ Ω m² in the ab plane and 120 along c, with a harmonic mean of 20.5."]}, "run_times": {"this_property": ["r²SCAN single point with band energies (10 atoms, 256 k-points, bands at 50 k-points): 40 s on 4 vCPUs (AMD EPYC).", "r²SCAN single point with band energies, 4 runs (10 atoms, 256 k-points): from 16 s (bands at 115 k-points) to 35 s (bands at 320 k-points) on 16 vCPUs (AMD EPYC), summing to 1.7 min.", "BoltzTraP2, band interpolation and Boltzmann transport, 3 runs (10 atoms, 6 bands): from 4 s (50 irreducible k-points) to 5 s (270 irreducible k-points) on 4 vCPUs (AMD EPYC), summing to 13 s.", "Together these used 31 vCPU-minutes."]}}